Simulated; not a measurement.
{"formula": "RbAuF6", "space_group": "R-3", "property": "Seebeck coefficient against doping and temperature", "of": {"carriers": "holes"}, "method": {"name": "Boltzmann equation at a constant relaxation time, on HSE06's bands with spin–orbit coupling, as our own script fitted them to its levels and r²SCAN's", "program": "The DFT code and BoltzTraP2 26.3.1", "known_error": "In our only tests with gaps over 1 eV in r²SCAN, on three oxides and TiCoSb, whose gaps reach 2.2 eV, it fell short of all 14 measured coefficients, typically by a third."}, "notes": ["BoltzTraP2 interpolated the bands from 95 k-points that symmetry leaves distinct, and misses further points near the edges by about 1 meV.", "Each mass is that of one parabolic band with as many holes and the same conductivity or Seebeck coefficient.", "The values without an axis are for grains of all orientations side by side.", "While one sign of carrier conducts, the coefficient depends on how the relaxation time changes with energy, and not on its length. The second set of values has scattering in proportion to the density of states, which in doped crystals missed measurements by more, nearly always falling short, and sometimes had the wrong sign.", "Doping only moves the Fermi level in the static crystal's bands, which is crude at 10²¹ per cm³. Phonon drag and polarons are left out, and whether the crystal can be so doped or so heated isn't calculated.", "The remaining notes are on the crystal's structure and ground state.", "In our tests on compounds of Rh, Ir, Pd, Pt or Au with oxygen or a halogen, the gap in r²SCAN was typically 30 to 50% narrower than HSE06's, which may itself be too wide."], "caution": "Some of these results are doubtful; see the notes after them.", "values": {"net_doping_per_cm3": [1e+18, 1e+19, 1e+20, 1e+21], "seebeck_coefficient_microvolt_per_K": {"300 K": [849, 650, 452, 251], "600 K": [853, 654, 456, 253], "900 K": [857, 658, 460, 257]}, "seebeck_coefficient_with_scattering_by_density_of_states_microvolt_per_K": {"300 K": [861, 662, 465, 273], "600 K": [881, 683, 485, 284], "900 K": [882, 684, 486, 284]}, "seebeck_coefficient_by_axis_microvolt_per_K": {"a": {"300 K": [841, 642, 444, 242], "600 K": [847, 648, 450, 247], "900 K": [852, 654, 455, 253]}, "c": {"300 K": [866, 668, 469, 269], "600 K": [864, 666, 467, 264], "900 K": [864, 666, 467, 264]}}, "conductivity_over_relaxation_time_1e18_per_ohm_m_s": {"300 K": [0.00081, 0.0081, 0.081, 0.78], "600 K": [0.00055, 0.0055, 0.055, 0.53], "900 K": [0.00042, 0.0041, 0.041, 0.4]}, "conductivity_over_relaxation_time_by_axis_1e18_per_ohm_m_s": {"a": {"300 K": [0.00083, 0.0083, 0.082, 0.79], "600 K": [0.00052, 0.0052, 0.052, 0.5], "900 K": [0.00039, 0.0039, 0.039, 0.37]}, "c": {"300 K": [0.00078, 0.0078, 0.078, 0.77], "600 K": [0.00059, 0.0059, 0.059, 0.58], "900 K": [0.00047, 0.0047, 0.047, 0.45]}}, "fermi_level_below_the_valence_band_top_eV": {"300 K": [-0.21, -0.15, -0.09, -0.03], "600 K": [-0.45, -0.33, -0.21, -0.09], "900 K": [-0.7, -0.52, -0.34, -0.16]}, "conductivity_mass_in_electron_masses": {"300 K": [35, 35, 35, 36], "600 K": [51, 51, 52, 53], "900 K": [68, 68, 68, 71]}, "seebeck_mass_in_electron_masses": {"300 K": [16, 16, 16, 15], "600 K": [8.1, 8.1, 8.0, 7.5], "900 K": [5.5, 5.5, 5.5, 5.2]}, "highest_power_factor_over_relaxation_time_1e10_W_per_m_K2_s": {"300 K": 4.9, "600 K": 3.4, "900 K": 2.6}, "doping_at_that_power_factor_per_cm3": {"300 K": 1e+21, "600 K": 1e+21, "900 K": 1e+21}, "seebeck_coefficient_at_that_power_factor_microvolt_per_K": {"300 K": 251, "600 K": 253, "900 K": 257}, "gap_of_these_bands_eV": 4.48}, "structure": {"cell": {"a": 7.623, "c": 7.556}, "sites": [["Rb", "3a", 0, 0, 0], ["Au", "3b", 0, 0, 0.5], ["F", "18f", 0.0558, 0.2234, 0.6505]], "relaxed_in": "r²SCAN", "starting_structure": "a calculated one from the Materials Cloud three-dimensional crystals database, as copied in the data set Massive Atomic Diversity"}, "ground_state": {"method": "r²SCAN", "program": "dft", "energy_above_hull_meV_per_atom": 0, "magnetic_order": "none"}, "notes_on_the_results": {"notes": ["The holes are so heavy that they may hop rather than move in bands, which the calculation assumes.", "The bands are r²SCAN's, corrected by a fit to HSE06's own levels at 48 k-points. Near the edges the fit misses a point that is left out of it by about 1 meV, on average.", "The bands have a gap of 4.48 eV, against a gap of 2.83 eV in r²SCAN with spin–orbit coupling.", "Within 0.3 eV of their top, the valence bands have maxima at the zone-boundary point k = (0, 1, 0.5) (one valley). Here k is in the reciprocal axes of the conventional cell. Valleys with a barrier of under 15 meV between them count as one.", "The highest power factor is sought among the dopings of 10¹⁷ to 10²¹ per cm³ that give the coefficient the carriers' own sign, and leave the Fermi level within 0.5 eV of the gap. At 300, 600 and 900 K it is still rising at one of those limits."]}, "run_times": {"this_property": ["r²SCAN+SOC single point with band energies, 3 runs (8 atoms, 81 k-points): from 6 s (bands at 15 k-points) to 10 s (bands at 56 k-points) on 16 vCPUs (AMD EPYC), summing to 24 s.", "r²SCAN+SOC single point with band energies (8 atoms, 81 k-points, bands at 12 k-points): 15 s on 4 vCPUs (AMD EPYC).", "Gaussian-process model of a hybrid's correction to the bands, 3 runs: 1 to 2 s each on 4 vCPUs (AMD EPYC), summing to 4 s.", "HSE06+SOC single point with band energies, 2 runs (8 atoms, 54 k-points, light settings): 55 s (bands at 16 k-points) and 67 s (bands at 20 k-points) on 16 vCPUs (AMD EPYC).", "BoltzTraP2, band interpolation and Boltzmann transport (8 atoms, 8 bands, 95 irreducible k-points): 6 s on 4 vCPUs (AMD EPYC).", "BoltzTraP2, band interpolation and search for valleys (8 atoms, 8 bands, 95 irreducible k-points): 2 s on 4 vCPUs (AMD EPYC).", "Together these used 41 vCPU-minutes."]}}